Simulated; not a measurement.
{"formula": "Ba2Pb(OH)6", "space_group": "R-3", "property": "relaxed structure and formation energy", "method": {"name": "r²SCAN+rVV10", "program": "dft", "known_error": "On layered crystals in our tests, it missed measured formation enthalpies by 0.08 eV per atom and volumes by 1.9% on average. Its competing phases and elements may have used any of our builds. Put on one zero, their energies agreed within 0.13 meV per atom in nine of ten, but about one magnetic run in fifty ended in another state."}, "notes": ["A learned potential took the relaxation's first steps, and DFT finished it. No distortion of lower symmetry was looked for, except any that an order of spins or orbitals brings, so the crystal may be unstable against one.", "The values with spin–orbit coupling rest on a further run, with no atom moved. All the others leave it out. In our tests on four compounds of Pb, formation energies lay 0.12 eV per atom below measured enthalpies on average without the coupling, and 0.03 below with it.", "The hull is built from a list of measured and predicted phases of these elements, in the same method. Most of those were relaxed by a learned potential and then loosely by DFT, which in a few left the potential's cell as it was.", "Without spin–orbit coupling, which lowers free atoms of Tl, Pb, Bi and Po, the cohesive energy is too high.", "The formation energy leaves out zero-point energy, which matters with so much hydrogen.", "The formation energy is relative to bcc Ba, fcc Pb, O₂ molecules and H₂ molecules.", "Our list of phases has no other structure of this formula, so none was compared.", "The gap in r²SCAN+rVV10 is typically 20 to 30% too narrow, by our tests.", "With spin–orbit coupling a gap in r²SCAN+rVV10 is usually too narrow, so it needn't be nearer the real one than the gap without."], "structure": {"cell": {"a": 6.809, "c": 13.508}, "sites": [["Ba", "6c", 0, 0, 0.2797], ["Pb", "3a", 0, 0, 0], ["O", "18f", 0.0211, 0.3963, 0.2424], ["H", "18f", 0.0432, 0.5166, 0.1965]], "relaxed_in": "r²SCAN+rVV10", "before_relaxation": {"source": "a calculated one, made by putting other elements into a structure from the Materials Project or the Crystallography Open Database and relaxing it with the learned potential PET-OMat", "space_group": "R-3", "cell": {"a": 6.953, "c": 13.972}, "sites": [["Ba", "6c", 0, 0, 0.2854], ["Pb", "3a", 0, 0, 0], ["O", "18f", 0.0216, 0.3928, 0.2444], ["H", "18f", 0.04, 0.503, 0.1956]]}}, "values": {"formation_energy_eV_per_atom": -1.686, "energy_above_hull_meV_per_atom": 30, "cohesive_energy_eV_per_atom": 4.26, "band_gap_eV": 3.21, "gap_is_direct": false, "least_direct_gap_eV": 3.73, "density_g_per_cm3": 5.36, "volume_Å3_per_atom": 12.05, "magnetic_order": "none", "formation_energy_with_spin_orbit_eV_per_atom": -1.666, "band_gap_with_spin_orbit_eV": 2.97, "least_direct_gap_with_spin_orbit_eV": 3.48, "dimensions_of_bonding": 3, "is_polar": false, "nearest_neighbours_Å": {"O–H": 0.98, "Pb–O": 2.55, "Ba–O": 2.68}, "neighbours": {"Ba": "9 O (3 at 2.68, 3 at 2.80 and 3 at 3.39 Å)", "Pb": "6 O at 2.55 Å [PbO₆ octahedron, angles 81 to 99°]", "O": "1 H at 0.98 Å, 1 Pb at 2.55 Å and 3 Ba (1 at 2.68, 1 at 2.80 and 1 at 3.39 Å)", "H": "1 O at 0.98 Å, facing 1 O at 1.89 Å (O–H···O 170°)"}, "shortest_distances_of_other_pairs_Å": {"Ba–Pb": 3.78}, "lowest_mixture_of_other_formulas": [{"formula": "Ba(OH)2·H2O", "space_group": "Pmc2_1", "share_of_atoms": 0.533, "formation_energy_eV_per_atom": -1.658, "structure_is_from": "the Materials Project"}, {"formula": "Ba(OH)2", "space_group": "P2_1/c", "share_of_atoms": 0.333, "formation_energy_eV_per_atom": -1.986, "structure_is_from": "the Materials Project"}, {"formula": "PbO", "space_group": "P4/nmm", "share_of_atoms": 0.133, "formation_energy_eV_per_atom": -1.271, "structure_is_from": "the Materials Project"}], "energy_above_that_mixture_meV_per_atom": 30}, "notes_on_the_results": {"notes": ["Through its 9 O, Ba shares a face with 1 Pb, edges with 6 Ba and 3 Pb, and corners with 6 Ba. Through its 6 O, Pb shares faces with 2 Ba, and edges with 6 Ba.", "No moments survive from a start with parallel spins.", "The band gap is indirect, from the zone-boundary point k = (0, 0, 1.5) to Γ. The least direct gap lies at a point near k = (0, 0, 0.79). Here k is in the reciprocal axes of the conventional cell."]}, "run_times": {"relaxation_and_ground_state": ["r²SCAN+rVV10 single point, 2 runs (15 atoms): 7 s (50 k-points) and 13 s (4×4×4 k-mesh, spin-polarised) on 4 vCPUs (Intel Xeon).", "r²SCAN+rVV10 single point (15 atoms, 256 k-points): 4 s on 16 vCPUs (AMD EPYC).", "r²SCAN+rVV10 relaxation (15 atoms, 4×4×4 k-mesh, 7 steps): 7 s on 16 vCPUs (Intel Xeon).", "r²SCAN+rVV10 single point with band energies (15 atoms, 4×4×4 k-mesh, bands at 80 k-points): 19 s on 16 vCPUs (Intel Xeon).", "r²SCAN+rVV10 single point with band energies (15 atoms, 4×4×4 k-mesh, bands at 28 k-points): 13 s on 4 vCPUs (Intel Xeon).", "r²SCAN+rVV10+SOC single point with band energies, 2 runs (15 atoms, 50 k-points): 9 s (bands at 11 k-points) and 10 s (with a search for the band edges over many further k-points) on 16 vCPUs (Intel Xeon).", "Together these used 15 vCPU-minutes."]}}